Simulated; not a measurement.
{"formula": "Zn3P2", "space_group": "P4_2/nmc", "property": "the elastic constants, and the bulk, shear and Young's moduli, in HSE06+D3", "method": {"name": "small strains in HSE06, starting from the crystal as relaxed in HSE06+D3", "program": "dft", "run_in": "HSE06+D3", "as_run": ["The DFT code strained the relaxed crystal in HSE06+D3. Its stresses are corrected for a coarse k-mesh by runs of r²SCAN+rVV10."], "in_general": "The crystal is relaxed in HSE06, with D3 dispersion if its ground state is in HSE06+D3 or has layers, chains or molecules, and strained slightly along each independent direction, in its magnetic order. Each cell's atoms are relaxed on a coarse k-mesh, and r²SCAN's change of stress on a fine one corrects for that, except in magnetic, correlated or nearly gapless insulators. The moduli are Hill's means at 0 K. The DFT code relaxes the crystal and each strained cell's atoms, and gives the stresses. Our own scripts combine them and fit the constants."}, "notes": ["The DFT code strained the relaxed crystal in HSE06+D3. Its stresses are corrected for a coarse k-mesh by runs of r²SCAN+rVV10."], "caution": "Some of these results are doubtful; see the notes after them.", "values": {"bulk_modulus_in_HSE06+D3_in_GPa": null, "shear_modulus_in_HSE06+D3_in_GPa": null, "Young's_modulus_in_HSE06+D3_in_GPa": null}, "structure": {"origin_choice": 2, "cell": {"a": 7.966, "c": 11.218}, "sites": [["Zn", "8g", 0.25, 0.0301, 0.1328], ["Zn", "8g", 0.25, 0.5031, 0.3943], ["Zn", "8g", 0.25, 0.5304, 0.858], ["P", "4c", 0.75, 0.25, 0.0025], ["P", "4d", 0.25, 0.25, 0.4946], ["P", "8f", 0.0035, 0.9965, 0.25]], "relaxed_in": "HSE06+D3", "starting_structure": "a measured one from the Crystallography Open Database"}, "notes_on_the_results": {"notes": ["Stiffness: a strain of about 1% moves atoms by up to 0.25 Å, too far for the stresses to be taken as linear in it, so there are no reliable elastic constants. The crystal is very soft along that motion, or unstable. Atoms of the site P1 move furthest, one of them roughly along a, under the strain ε₂ = −1%, ε₅ = +1.5% (x along a and y in the plane of a and b).", "A linear fit to the stresses all the same gives, in GPa, C₁₁ = 145, C₁₂ = 32.7, C₁₃ = 57.6, C₃₃ = 122, C₄₄ = 46.2, C₆₆ = 32.2 (atoms relaxed under strains of about 1%, x along a and y in the plane of a and b). Hill's mean of those gives a bulk modulus of 78.6 GPa and a shear modulus of 41.5 GPa. These numbers may be far off, and don't count as results."]}, "run_times": {"this_calculation": ["r²SCAN+rVV10 relaxation in a fixed cell for the elastic constants, 5 runs (40 atoms, 72 k-points): from 1.9 min (5 steps) to 7.8 min (6 steps) on 16 vCPUs, summing to 22 min.", "HSE06+D3 relaxation in a fixed cell for the elastic constants, 4 runs (40 atoms, 4 k-points): from 5.9 min (4 steps) to 23 min (11 steps) on 16 vCPUs, summing to 48 min.", "r²SCAN+rVV10 single point for the elastic constants, 4 runs (40 atoms, 4 k-points): 22 to 30 s each on 4 vCPUs (AMD EPYC), summing to 1.7 min.", "r²SCAN+rVV10 single point for the elastic constants, 4 runs (40 atoms, 72 k-points): 24 to 42 s each on 16 vCPUs, summing to 2.3 min.", "Together these used 19 vCPU-hours."]}}